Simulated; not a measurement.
{"formula": "Sc3Pt3Al2", "space_group": "P6_3/mcm", "property": "electric field gradients and quadrupole couplings", "method": {"name": "r²SCAN", "program": "dft", "known_error": "These runs use's own PAW data, which differ from the ground state's."}, "notes": ["The gradients are for atoms at rest. Vzz is the tensor's principal value of largest size. A coupling is the size of eQVzz/h, for the isotope's tabulated quadrupole moment Q (Stone, IAEA, INDC(NDS)-0833, 2021).", "Spin–orbit coupling is left out, which can move the gradients at and beside Pt. In our tests it moved some heavy elements' by next to nothing, and Bi's in Bi₂Se₃ by over half.", "We haven't compared a gradient at Pt with measurement, so the known error doesn't cover it."], "caution": "Some of these results are doubtful; see the notes after them.", "values": {"sites": {"Sc": {"Vzz_1e21_V_per_m2": 2.33, "asymmetry": 0.67, "isotope": "45Sc", "quadrupole_coupling_size_MHz": 12.4, "highest_NQR_line_MHz": 2.53}, "Pt": {"Vzz_1e21_V_per_m2": 11.8, "asymmetry": 0.05, "Vzz_axis": "at right angles to c (towards a neighbouring Sc)"}, "Al": {"Vzz_1e21_V_per_m2": -0.15, "asymmetry": 0.0, "isotope": "27Al", "quadrupole_coupling_size_MHz": 0.52, "highest_NQR_line_MHz": 0.156}}}, "structure": {"cell": {"a": 7.852, "c": 5.342}, "sites": [["Sc", "6g", 0.2674, 0, 0.25], ["Pt", "6g", 0.6074, 0, 0.25], ["Al", "4d", "1/3", "2/3", 0]], "relaxed_in": "r²SCAN", "starting_structure": "a calculated one from the Alexandria database"}, "ground_state": {"method": "r²SCAN", "program": "dft", "energy_above_hull_meV_per_atom": 83, "magnetic_order": "none"}, "notes_on_the_results": {"notes": ["Among the atoms of Pt, Vzz lies along 3 different directions.", "By Löwdin's projections in the DFT code, Pt's d orbitals hold 9.02 electrons, and dxy + dx²−y² − (dxz + dyz)/2 − dz² is −0.01, with z along the axis of Vzz. These counts move charge from anions to cations, so they compare only between sites with like neighbours, and to about 0.03 electron. A positive imbalance makes Vzz more positive, but uneven p orbitals, which aren't counted, often outweigh it.", "The gradient at Pt is what is left of large parts that cancel.", "At Sc and Al, a coarser mesh of k-points may change the gradient by up to a quarter, or by 0.04 × 10²¹ V/m² where it is small."]}, "run_times": {"this_property": ["r²SCAN single point with electric field gradients (16 atoms, 768 k-points): 62 s on 4 vCPUs (Intel Xeon).", "r²SCAN single point with electric field gradients on a coarser k-mesh as a check (16 atoms, 441 k-points): 29 s on 4 vCPUs (Intel Xeon).", "r²SCAN single point (16 atoms, 441 k-points): 78 s on 4 vCPUs (Intel Xeon).", "Together these used 11 vCPU-minutes."]}}